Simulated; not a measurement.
{"formula": "C6H20Br2N2O2", "space_group": "P-1", "property": "effective masses", "method": {"name": "r²SCAN+rVV10 without spin–orbit coupling or phonons, as the bare bands' conductivity masses, averaged over each edge's carriers at 300 K", "program": "The DFT code and BoltzTraP2 26.3.1"}, "notes": ["A carrier's mass is the harmonic mean over directions.", "The distance to the next band is the least at one k-point, among the states within 0.1 eV of the edge.", "Coordinates of k are in the reciprocal axes of the conventional cell.", "The remaining notes are on the crystal's structure and ground state.", "In a crystal of molecules, the gap in r²SCAN+rVV10 was typically 35 to 45% narrower than by G₀W₀ in our tests."], "caution": "Some of these results are doubtful; see the notes after them.", "values": {"electron_mass_mₑ": 0.95, "electron_masses_by_direction_mₑ": {"at 3° from [10−1]": 0.64, "at 13° from b": 0.83, "at 17° from [1−11]": 2.5}, "electron_density_of_states_mass_mₑ": 1.2, "effective_density_of_conduction_states_at_300_K_per_cm3": 3.1e+19, "conduction_bottom_at": "Γ", "distance_to_the_next_conduction_band_eV": 0.81, "hole_mass_mₑ": 8.1, "hole_masses_by_direction_mₑ": {"at 2° from the normal to the ac plane": 3.5, "at 8° from c": 15, "at 8° from the normal to the bc plane": 43}, "hole_density_of_states_mass_mₑ": 9.2, "effective_density_of_valence_states_at_300_K_per_cm3": 7e+20, "valence_top_at": "zone-boundary point k = (0.5, 0, 0)", "distance_to_the_next_valence_band_eV": 0.08}, "structure": {"cell": {"a": 6.272, "b": 6.739, "c": 7.058, "alpha": 71.04, "beta": 87.65, "gamma": 86.34}, "sites": [["C", "2i", 0.116, 0.4745, 0.3285], ["C", "2i", 0.1334, 0.2678, 0.8967], ["C", "2i", 0.2105, 0.3996, 0.5348], ["H", "2i", 0.0307, 0.3511, 0.2996], ["H", "2i", 0.0029, 0.2265, 1.0069], ["H", "2i", 0.0449, 0.7812, 0.3239], ["H", "2i", 0.2224, 0.3937, 0.9152], ["H", "2i", 0.2426, 0.5238, 0.2149], ["H", "2i", 0.2263, 0.9203, 0.5033], ["H", "2i", 0.2401, 0.1311, 0.9063], ["H", "2i", 0.2994, 0.5208, 0.564], ["H", "2i", 0.3161, 0.2602, 0.5508], ["H", "2i", 0.3104, 1.0245, 0.2885], ["O", "2i", 0.1815, 0.9648, 0.3632], ["N", "2i", 0.0396, 0.3423, 0.6938], ["Br", "2i", 0.3867, 0.7922, 0.8042]], "relaxed_in": "r²SCAN+rVV10", "starting_structure": "a measured one from the Crystallography Open Database"}, "ground_state": {"method": "r²SCAN+rVV10", "program": "dft", "energy_above_hull_meV_per_atom": 100, "magnetic_order": "none"}, "notes_on_the_results": {"notes": ["The remaining notes are on the crystal's structure and ground state.", "Its volume ends 7% smaller than in the measured structure from which it began. The calculation leaves out thermal and zero-point expansion."], "on_the_method": {"known_error": "We have no test on crystals of molecules or on bands as narrow as its holes', whose masses depend strongly on the functional, and whose real carriers often hop as small polarons."}}, "run_times": {"this_property": ["r²SCAN+rVV10 single point with band energies, 5 runs (32 atoms, 36 k-points): from 11 s (bands at 100 k-points) to 15 s (bands at 320 k-points) on 16 vCPUs (AMD EPYC), summing to 68 s.", "BoltzTraP2, band interpolation and Boltzmann transport (32 atoms, 7 bands, 619 irreducible k-points): 9 s on 4 vCPUs (Intel Xeon).", "Together these used 19 vCPU-minutes."]}}